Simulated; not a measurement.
{"formula": "GaAs", "space_group": "P4_2/mnm", "property": "lattice thermal conductivity", "of": {"temperature_K": 600}, "method": {"name": "the phonons' Boltzmann equation with three-phonon, four-phonon and isotope scattering, and wave-like tunnelling between branches, on forces from r²SCAN+rVV10", "program": "The DFT code, phono3py 4.13 and FourPhonon 1.3, with our own scripts for the force constants", "known_error": "In our test of r²SCAN near 300 K on 44 crystals that are bonded in three dimensions, it lay typically 13% above single crystals' measured values and 50% above polycrystals', and one in ten was off by a factor of 2."}, "notes": ["The conductivity is a mean over directions, for the perfect lattice as it is at 0 K, whether or not that survives to this temperature.", "The force constants were fitted to the forces in 90 randomly displaced supercells, with Born charges found by perturbation theory with r²SCAN.", "The strongest bonds set the cubic forces' share, which says little of a loosely held atom.", "The carriers' medians are weighted by the heat that each mode carries, and that of the free path needn't be the product of the other two. These medians follow whichever modes still carry the heat, so more scattering can raise them.", "Branches are counted from the lowest at each wavevector.", "The phonons' mesh has 1,377 wavevectors, and a listed mode's share of the heat is that of all its equivalent wavevectors together. The modes nearest Γ also stand for the longer waves that the mesh misses, so their shares, and those of the lowest frequencies, depend on the mesh. The four-phonon rates are sampled at random, so the lifetime and share of a mode that is scattered mostly that way can be far off.", "Tunnelling between branches is in the conductivity, and is left out of the shares of the heat and of the medians.", "The grains' walls are taken to scatter every phonon. The values by axis within one grain include tunnelling.", "Wavevectors q are in the reciprocal axes of the conventional cell."], "caution": "Some of these results are doubtful; see the notes after them.", "values": {"conductivity_W_per_m_K": 9.8, "conductivity_by_axis_W_per_m_K": {"a": 8.3, "b": 8.3, "c": 13}, "isotopically_pure_conductivity_W_per_m_K": 9.8, "conductivity_in_100_nm_grains_W_per_m_K": 5.9, "conductivity_by_axis_within_one_100_nm_grain_W_per_m_K": {"a": 5.0, "b": 5.0, "c": 7.6}, "frequency_below_which_heat_is_carried_in_100_nm_grains_cm-1": {"50%": 71, "90%": 151}, "percent_of_heat_by_the_lowest_three_branches_in_100_nm_grains": 40, "lattice_thermal_diffusivity_mm2_per_s": 5.7, "isochoric_heat_capacity_MJ_per_m3_K": 1.71, "heat_carriers": {"median_free_path_nm": 45, "median_speed_km_per_s": 2.5, "median_lifetime_ps": 16, "percent_of_heat_capacity_that_carries_half_the_heat": 2.2}, "frequency_below_which_heat_is_carried_cm-1": {"50%": 56, "90%": 121}, "percent_of_heat_by_frequency_cm-1": {"0 to 20": 11, "20 to 40": 21, "40 to 60": 23, "60 to 80": 19, "80 to 100": 10, "100 to 120": 6, "120 to 140": 3, "140 to 160": 2, "160 to 180": 2, "over 180": 4}, "percent_of_heat_by_branch": {"1": 17, "2": 24, "3": 6, "4": 22, "5": 5, "6": 6, "7 to 24": 20}, "modes_that_carry_the_most_heat": [{"branch": 4, "at": "q = (0, 0, 1/17)", "equivalent_wavevectors": 2, "frequency_cm-1": 26, "speed_km_per_s": 5.2, "lifetime_ps": 220, "percent_of_heat": 3.3}, {"branch": 4, "at": "q = (1/9, 0, 1/17)", "equivalent_wavevectors": 8, "frequency_cm-1": 36, "speed_km_per_s": 4.7, "lifetime_ps": 55, "percent_of_heat": 2.6}, {"branch": 2, "at": "q = (1/9, 0, 0)", "equivalent_wavevectors": 4, "frequency_cm-1": 14, "speed_km_per_s": 2.5, "lifetime_ps": 330, "percent_of_heat": 2.6}, {"branch": 1, "at": "q = (1/9, 0, 1/17)", "equivalent_wavevectors": 8, "frequency_cm-1": 18, "speed_km_per_s": 2.5, "lifetime_ps": 140, "percent_of_heat": 1.8}, {"branch": 2, "at": "q = (1/9, 1/9, 1/17)", "equivalent_wavevectors": 8, "frequency_cm-1": 25, "speed_km_per_s": 2.7, "lifetime_ps": 130, "percent_of_heat": 1.7}, {"branch": 4, "at": "q = (1/9, 1/9, 1/17)", "equivalent_wavevectors": 8, "frequency_cm-1": 43, "speed_km_per_s": 4.6, "lifetime_ps": 38, "percent_of_heat": 1.7}, {"branch": 2, "at": "q = (2/9, 1/9, 1/17)", "equivalent_wavevectors": 16, "frequency_cm-1": 35, "speed_km_per_s": 2.6, "lifetime_ps": 64, "percent_of_heat": 1.4}, {"branch": 1, "at": "q = (1/9, 0, 0)", "equivalent_wavevectors": 4, "frequency_cm-1": 13, "speed_km_per_s": 2.4, "lifetime_ps": 180, "percent_of_heat": 1.3}], "heat_capacity_weighted_anharmonic_linewidth_percent_of_frequency": 1.6, "cubic_forces_at_classical_thermal_displacements_percent_of_harmonic": 25, "four_phonon_percent_of_heat_carrying_phonons_scattering": 19, "tunnelling_percent_of_conductivity": 1}, "structure": {"cell": {"a": 6.891, "c": 3.998}, "sites": [["Ga", "4f", 0.1755, 0.1755, 0], ["As", "4g", 0.1832, 0.8168, 0]], "relaxed_in": "r²SCAN+rVV10", "starting_structure": "a calculated one from the Alexandria database"}, "ground_state": {"method": "r²SCAN+rVV10", "program": "dft", "energy_above_hull_meV_per_atom": 94, "magnetic_order": "none"}, "notes_on_the_results": {"notes": ["The conductivity would be 28% higher without four-phonon scattering, and 6% lower in the relaxation-time approximation.", "Our own correction for the longest sound waves, which phono3py's mesh samples poorly, gives 8% of the conductivity.", "By the fitted force constants, the lowest optical mode at Γ is 10 cm⁻¹, moving the atoms mostly perpendicular to c, with 54% of its kinetic energy on As and 46% on Ga; and the lowest mode of the waves that double the cell, at X, is 47 cm⁻¹, moving the atoms mostly along c, with 51% of its kinetic energy on As and 49% on Ga. Under 40 cm⁻¹ the fit can be off by tens of cm⁻¹, and can hide a weak instability. A mode can be low because its atoms are heavy, so these shares needn't show which atom is held most loosely.", "In its harmonic spectrum, by frozen waves, a mode at Γ or on the zone's boundary is too soft, beside the calculation's noise, to be sure of its frequency or that it's real.", "The remaining notes are on the crystal's structure and ground state.", "The crystal lies 94 meV per atom above another structure of this formula, a measured one (COD 9008845) in space group F-43m.", "At its size, the gap in r²SCAN+rVV10 is typically 20 to 40% too narrow, by our tests, and can be under half the real one."]}, "run_times": {"this_property": ["Drawing of randomly displaced supercells: 1 s on 4 vCPUs (Intel Xeon).", "r²SCAN+rVV10 single point, 78 runs: from 8 s (32 atoms, 2×2×2 k-mesh) to 51 s (40 atoms, 3×3×3 k-mesh) on 16 vCPUs, summing to 18 min.", "r²SCAN+rVV10 single point, 16 runs (24 atoms): from 14 s (2×2×2 k-mesh) to 31 s (12 k-points) on 4 vCPUs, summing to 6.1 min.", "r²SCAN DFPT permittivity and Born charges with their ground state (8 atoms, 128 k-points, 686-point k-mesh for the density and further k-points of its own for the field's response): 44 s on 16 vCPUs (AMD EPYC).", "phono3py and FourPhonon, phonon Boltzmann transport with three-phonon scattering and randomly sampled four-phonon processes, after a fit of force constants to given forces (8 atoms, 1,377 three-phonon q-points): 8.2 min on 16 vCPUs (AMD EPYC).", "Together these used 7.6 vCPU-hours."]}}